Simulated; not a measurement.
{"formula": "ZnO", "space_group": "P6_3mc", "property": "the optical frequencies, with the atoms that move in each", "method": {"name": "lattice dynamics at Γ, starting from the crystal as relaxed in r²SCAN0", "program": "our DFT code", "run_in": "r²SCAN0", "as_run": ["Our DFT code calculated the vibrations at Γ by perturbation theory in r²SCAN0, for the relaxed crystal."], "in_general": "The harmonic frequencies at the zone centre of the primitive cell are calculated in the ground state's own method and magnetic order, for a metal or an insulator. They leave out the longitudinal shift, anharmonicity and the rest of the zone, so they can't show that a crystal is stable. Against 15 or more crystals' measurements, r²SCAN's and HSE06's highest frequency was typically 2 or 3% off, more if soft. Our DFT code gives the force constants, or VASP the forces on displaced atoms, from which our own scripts take them. The scripts impose the crystal's symmetry and the acoustic sum rule, and find the modes."}, "notes": ["Our DFT code calculated the vibrations at Γ by perturbation theory in r²SCAN0, for the relaxed crystal."], "values": {"lowest_optical_vibration_at_Γ_in_cm⁻¹": 100, "highest_vibration_at_Γ_without_the_longitudinal_shift_in_cm⁻¹": 572}, "structure": {"cell": {"a": 3.224, "c": 5.174}, "sites": [["Zn", "2b", "1/3", "2/3", 0], ["O", "2b", "1/3", "2/3", 0.3807]], "relaxed_in": "r²SCAN0", "starting_structure": "a measured one from the Crystallography Open Database"}, "notes_on_the_results": {"notes": ["Optical vibrations at Γ in cm⁻¹, each with the element that has the largest share of its kinetic energy: 100 (×2, 86% Zn), 271 (99% Zn), 392 (80% O), 418 (×2, 80% O), 448 (×2, 86% O), 572 (99% O). In a polar crystal these are the transverse frequencies.", "Each element's frequency in cm⁻¹, if one of its atoms moved in every primitive cell, all in step, with the other atoms held, as a root mean square over sites and directions: Zn 204 and O 423. That leaves out the forces between an atom and its own copies, the nearest 3.2 Å away, so an atom that moved alone could be far faster. The root mean square of all the frequencies at Γ, with the three acoustic ones as zero, is 332 cm⁻¹."]}, "run_times": {"this_calculation": ["Our DFT code, r²SCAN0 DFPT Γ-point phonons with their ground state (4 atoms, 600 k-points): 2.5 min on 16 vCPUs (Intel Xeon)."]}}